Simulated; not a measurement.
{"formula": "Fr2KMo3F12", "space_group": "R-3m", "property": "Bader charges", "method": {"name": "r²SCAN+U (U = 2.7 eV on Mo), with Bader's analysis of the density", "program": "our DFT code", "known_error": "In our tests on over 100 crystals, our DFT code's and VASP's mean charges of an element differed by 0.01 e in the median, and by about 0.3 e at most, in perchlorates, where our DFT code's match a calculation with all the electrons."}, "notes": ["A Bader charge is not an oxidation state: in a salt it's usually smaller, and in an alloy it also counts how the atoms share the space.", "Our own script averages the atoms' charges, and gives any maximum of the density on a bond between two like atoms of a non-metal or metalloid to those atoms.", "The values leave out spin–orbit coupling.", "The remaining notes are on the crystal's structure and ground state.", "Nearly all the compounds of Fr from which the hull is built are copies of like elements' compounds, so a missing competing phase is likelier than usual.", "The gap in r²SCAN+U may be too narrow, but a U on Mo or W can also open a gap in a crystal that is really a metal.", "r²SCAN+U can choose the wrong magnetic order, or give one to a crystal that really has none."], "caution": "The crystal's structure or ground state is in some doubt; see the notes after the results.", "structure": {"cell": {"a": 7.851, "c": 19.387}, "sites": [["Fr", "6c", 0, 0, 0.3814], ["K", "3a", 0, 0, 0], ["Mo", "9d", 0.5, 0, 0.5], ["F", "18h", 0.1319, 0.8681, 0.1571], ["F", "18h", 0.157, 0.843, 0.7291]], "relaxed_in": "r²SCAN+U (U = 2.7 eV on Mo)", "starting_structure": "a guess, made by putting other elements into another crystal's structure, with its cell estimated from like compounds, by learned potentials and a fit to DFT's volumes"}, "values": {"mean_charges_e": {"Fr": 0.96, "K": 0.91, "Mo": 2.18, "F": -0.78}, "mean_basin_volumes_Å3": {"Fr": 44.0, "K": 19.9, "Mo": 13.0, "F": 16.5}}, "ground_state": {"method": "r²SCAN+U", "program": "our DFT code", "energy_above_hull_meV_per_atom": 6, "magnetic_order": "ferrimagnetic", "kind_of_order_is_decided_in_this_method": false}, "notes_on_the_results": {"notes": ["The remaining notes are on the crystal's structure and ground state.", "The magnetic order is undecided, since the lowest states are too close to rank with confidence.", "The gap depends on the order: in r²SCAN+U and on the same k-points, another state, with opposed spins and no net moment, has a gap that is 0.35 eV wider."]}, "run_times": {"this_property": ["Our DFT code, r²SCAN+U single point with Bader charges (18 atoms, 128 k-points, spin-polarised): 49 s on 16 vCPUs (Intel Xeon)."]}}